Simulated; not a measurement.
{"formula": "Cu2MgSnTe4", "space_group": "I-4", "property": "self-trapping of a carrier as a small polaron", "of": {"carrier": "hole"}, "method": {"name": "r²SCAN+rVV10 supercell at one k-point, searched from several distortions in PBEsol, with the carrier's self-interaction avoided by taking its energy from an orbital of the distorted, neutral cell and its forces from a run with a twentieth of it", "program": "VASP 6.6.1, with our DFT code for the permittivities", "known_error": "In 34 cases in oxides and halides, of which only three were free holes, it agreed with measurement on whether a carrier traps itself."}, "notes": ["A starting distortion around a single atom was calculated for Cu and Te, and for no other element.", "Only a few of the crystal's bonds and sites were distorted, so a trap elsewhere isn't ruled out.", "The values leave out spin–orbit coupling.", "The remaining notes are on the crystal's structure and ground state.", "The ground state's two gaps alone don't show whether spin–orbit coupling has inverted the bands.", "r²SCAN+rVV10 puts Cu's and Ag's filled d levels too high, so such a compound's gap is typically 0.6 to 1.1 eV too narrow, and can close.", "With spin–orbit coupling a gap in r²SCAN+rVV10 is usually too narrow, unless the bands are inverted, so it needn't be nearer the real one than the gap without."], "structure": {"cell": {"a": 6.178, "c": 12.358}, "sites": [["Cu", "2a", 0, 0, 0], ["Cu", "2c", 0, 0.5, 0.25], ["Mg", "2b", 0, 0, 0.5], ["Sn", "2d", 0, 0.5, 0.75], ["Te", "8g", 0.2196, 0.2509, 0.1233]], "relaxed_in": "r²SCAN+rVV10", "starting_structure": "a calculated one from the Open Quantum Materials Database"}, "values": {"trapping_energy_eV": 0.0}, "ground_state": {"method": "r²SCAN+rVV10", "program": "our DFT code", "energy_above_hull_meV_per_atom": 30, "magnetic_order": "none"}, "notes_on_the_results": {"notes": ["The supercell has 48 atoms, and its images lie 11.6 Å apart. In that cell, at one mean-value k-point, away from Γ, VASP relaxed five starting distortions with PBEsol, in which none bound the hole, and then the likeliest of them with r²SCAN+rVV10. In r²SCAN+rVV10, at that k-point, the undistorted cell's highest filled orbital is 52% on Cu and 45% on Te, counting only what lies within spheres about the atoms.", "No self-trapped hole was found. From the likeliest starting structure it spread too far to count as localised in both functionals, even when the forces that it exerts on the atoms were artificially increased. So the trapping energy is given as 0. A large polaron, wider than the cell, isn't ruled out."]}, "run_times": {"this_property": ["Our DFT code, r²SCAN single point, 2 runs (8 atoms): 8 s (36 k-points) and 13 s (144 k-points) on 4 vCPUs (AMD EPYC).", "Our DFT code, r²SCAN single point with band energies, 3 runs (8 atoms, 5×5×5 k-mesh): from 11 s (bands at 3 k-points) to 29 s (bands at 80 k-points) on 4 vCPUs (AMD EPYC), summing to 53 s.", "Our DFT code, r²SCAN DFPT permittivity and Born charges with their ground state (8 atoms, 32 k-points): 14 min on 4 vCPUs (Intel Xeon).", "Our DFT code, r²SCAN DFPT Γ-point phonons with their ground state (8 atoms, 32 k-points): 14 min on 16 vCPUs (Intel Xeon)."]}}